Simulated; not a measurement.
{"formula": "Rb2ThPuTe4", "space_group": "P2/m", "property": "magnetic ground state among collinear orders", "method": {"name": "r²SCAN+rVV10", "program": "dft", "known_error": "On compounds of Ce, Yb and the actinides in our tests, it told rightly whether a magnet has a net moment or is an antiferromagnet in 29 of 41, and gave moments to 30 of 43 that have no magnetic order."}, "notes": ["The moments are spins alone, and a site's is that within a sphere whose radius is about 0.4 of its atom's shortest bond.", "A label such as Te2 counts that element's sites, in the structure's order.", "The values with spin–orbit coupling rest on a further run, with no atom moved and the spins started along c. All the others leave it out. A small change in an actinide's spin doesn't show that the coupling matters little.", "A partly filled 5f shell has several states in r²SCAN, and a calculation can end in one that is up to 0.1 eV per atom above the lowest, with another gap and another ranking of the magnetic orders. In our tests, r²SCAN's volumes for metals with moments on plutonium ran from 6% too small to 10% too large.", "The moments on plutonium are the spins alone, without the orbital moment, which opposes the spin and is usually as large or larger. The real moments on plutonium, and their order, may be quite different, and in many such metals they vanish. With five 5f electrons plutonium's real moment is about 1 μB at most, and with six it is zero, so a larger spin here doesn't mean a larger real moment.", "DFT can miss strong correlation in the 5f bands of plutonium, so the real states at the Fermi level may be quite different.", "r²SCAN+rVV10 can give a metal moments that are too large, or that the real one lacks, and can choose the wrong order."], "caution": "Some of these results are doubtful; see the notes after them.", "structure": {"cell": {"a": 7.954, "b": 4.608, "c": 8.859, "beta": 107.42}, "sites": [["Rb", "1a", 0, 0, 0], ["Rb", "1e", 0.5, 0.5, 0], ["Th", "1f", 0, 0.5, 0.5], ["Pu", "1g", 0.5, 0, 0.5], ["Te", "2m", 0.2323, 0, 0.709], ["Te", "2n", 0.258, 0.5, 0.2922]], "relaxed_in": "r²SCAN+rVV10", "starting_structure": "a calculated one from the Alexandria database"}, "values": {"magnetic_order": "antiferromagnetic", "kind_of_order_is_decided_in_this_method": false, "net_moment_μB_per_formula_unit": 0.0, "site_moments_μB": {"Th": [0.13, -0.13], "Pu": [5.34, -5.34], "Te2": [0.04, -0.04]}, "with_spin_orbit": {"sizes_of_spin_moments_μB": {"Pu": 5.12}}, "without_it_on_the_same_k_points": {"sizes_of_spin_moments_μB": {"Pu": 5.34}}, "list_of_orders": [{"order": "the ground state's order (spins opposed in none of the Pu–Pu pairs at 4.61 Å, none at 7.95 Å and all at 8.86 Å)", "energy_meV_per_magnetic_atom": -8.3}, {"order": "parallel spins", "energy_meV_per_magnetic_atom": 0}, {"order": "spins opposed in none of the Pu–Pu pairs at 4.61 Å, all at 7.95 Å and all at 8.86 Å", "energy_meV_per_magnetic_atom": 13.2}, {"order": "spins opposed in all of the Pu–Pu pairs at 4.61 Å, all at 7.95 Å and none at 8.86 Å", "energy_meV_per_magnetic_atom": 15.5}]}, "ground_state": {"method": "r²SCAN+rVV10", "program": "dft", "energy_above_hull_meV_per_atom": 8}, "notes_on_the_results": {"notes": ["By their coarse meshes of k-points, the list's energies can be several meV off.", "The magnetic order is undecided, since the lowest states are too close to rank with confidence. One of them has a net moment of 6.0 μB per formula unit, and the values are for another. Spins are parallel out to 7.95 Å, and opposed in all of the Pu–Pu pairs at 8.86 Å and in none at 9.19 Å. The spins form alternating (001) layers, 8.5 Å apart.", "This is the lowest state found from eight collinear starts. The list's distances and energies, per Pu, are from rougher runs with fewer k-points, on the structure relaxed from parallel spins. With the full k-points, and relaxed only where that promised a gain, this state lies 0.5 meV per Pu below parallel spins. Relaxing this order promised next to no gain, so its structure is the one to which the parallel start relaxed. The list leaves out further states, from +20 up."]}}